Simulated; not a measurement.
{"formula": "CrH2", "space_group": "I4/mmm", "property": "band gap", "method": {"name": "HSE06, without phonons or spin–orbit coupling", "program": "dft", "known_error": "In our tests HSE06 closed several narrow gaps, of up to 0.3 eV, and an optical one of 0.75 eV. A zero can also be false where the real crystal has a lower symmetry."}, "notes": ["The run keeps the crystal's symmetry, so it could miss a gap that needs orbitals or charges to order.", "The remaining notes are on the crystal's structure and ground state.", "r²SCAN can give a metal moments that are too large, or that the real one lacks, and can choose the wrong order."], "caution": "The crystal's structure or ground state is in some doubt; see the notes after the results.", "values": {"band_gap_eV": 0.0}, "structure": {"cell": {"a": 3.12, "c": 4.142}, "sites": [["Cr", "2a", 0, 0, 0], ["H", "4d", 0, 0.5, 0.25]], "relaxed_in": "r²SCAN", "starting_structure": "a calculated one from the Materials Project"}, "ground_state": {"method": "r²SCAN", "program": "dft", "energy_above_hull_meV_per_atom": 0, "band_gap_eV": 0.0, "magnetic_order": "antiferromagnetic"}, "notes_on_the_results": {"notes": ["The remaining notes are on the crystal's structure and ground state.", "The crystal's relaxation began in space group Fm-3m with 3 atoms in the primitive cell, and didn't keep that symmetry.", "Against the structure on which the magnetic orders were first compared, the lowest one's relaxation strains the crystal by up to 4.6%."]}, "run_times": {"this_property": ["HSE06 single point with band energies (6 atoms, 567 k-points, bands at 10 k-points, spin-polarised): 2.1 min on 16 vCPUs (AMD EPYC).", "PBEsol+U single point, 6 runs (6 atoms, 64 k-points, spin-polarised): 3 to 5 s each on 4 vCPUs (AMD EPYC), summing to 25 s.", "PBEsol+U search for the lowest filling of the orbitals (6 atoms, 64 k-points, spin-polarised, light settings): 4 s on 4 vCPUs (AMD EPYC).", "HSE06 single point (6 atoms, 567 k-points, spin-polarised): 17 s on 16 vCPUs (AMD EPYC).", "Together these used 41 vCPU-minutes."]}}